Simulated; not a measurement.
{"material": "amorphous P₀.₇Ta₀.₃O₂.₅ on 3C-SiC", "family": "amorphous insulators on silicon, germanium and other cubic channels", "design": {"channel": "3C-SiC", "host": "P", "guest": "Ta", "share": 0.3, "nitrogen": 0}, "what": "band alignment of amorphous P₀.₇Ta₀.₃O₂.₅ and 3C-SiC(001), as the mean of 10 stacks", "method": "A stack is periodic, with two abrupt interfaces on 3C-SiC(001), and has no native oxide, interlayer, hydrogen or fixed charge. Both of the channel's faces end in Si. The insulator has just enough extra anions to take the electrons of the faces' cut bonds. The insulator was melted and quenched between the faces by the learned potential PET-MAD, with every mass set to 25 u, under restraints that keep the channel whole, its back bonds free of anions, the anions apart and the film unpolarised. Then r²SCAN relaxed it for up to about eight steps at one k-point, with the channel's inner planes held, and lined up the two sides by the potentials at their atoms. The insulator's edges are medians over 6 cells of the glass alone, which PET-MAD quenched and r²SCAN relaxed. They are from PBE0 with 1/ε∞ of exact exchange, in one snapshot of PET-MAD's zero-point and 300 K vibrations. The channel's edges are HSE06's at r²SCAN's lattice, with the valence edge raised as spin–orbit coupling raises r²SCAN's. The code is our DFT code, but for the channel's lattice and spin–orbit shift and the glass's ε∞, which are VASP's. The optical permittivity is from r²SCAN in VASP.", "check_against_measurements": {"summary": "This method failed its check, against internal photoemission from one group on 12 channels and photoemission from seven groups on silicon. Between channels, a change in the insulator's conduction edge over the channel's valence edge was 0.68 eV off (root mean square), where 0.5 was allowed and predicting no change gives 0.70. A change of insulator was 0.69 eV off for electrons, against 0.64, and 0.87 for holes, against 0.92. Without silica, both were about twice as far off as predicting no change. Against internal photoemission, the conduction edges of insulators other than silica lay 0.5 eV too low on silicon, on average, and 0.5 eV too high on germanium. Barriers for holes were 0.7 eV too high on average, and Al₂O₃'s and HfO₂'s on silicon 0.9 to 2.3 eV too high. Nine of the alloy channels weren't compared, SiGe among them. The channel's gap, which the barrier for electrons subtracts, is unchecked, as are the density, the permittivity and the bonds.", "properties": {}}, "caveats": ["The potential feels no long-range field, and it sets where the ions near the interface end up, and so the interface's dipole. Melting eight pairs again in r²SCAN moved their mean barriers by up to 0.7 eV, and the standard errors leave that out.", "A stack has a gap if r²SCAN gives it over 0.3 eV at its one k-point. The others are averaged in, and the mean is unsound if they are the majority.", "By our own rule, a cell is partly crystallised if its cations' strongest Bragg peak is over half a perfect crystal's. Glassy ones have 0.15 to 0.4 of it, and some lie between.", "The hybrid's gaps of these glasses can miss those of real films by about 2 eV either way. Silica's is 9.9 eV against a measured 8.9 (Afanas'ev and Stesmans, 2000)."], "percent_of_stacks_with_a_gap": 40.0, "channel_gap_ev": 2.221, "values": {"electron_barrier_ev": null, "hole_barrier_ev": null, "insulator_gap_ev": 6.701, "density_g_cm3": 3.356, "optical_permittivity": 2.504}, "standard_errors_of_sampling": {"electron_barrier_ev": 0.185, "hole_barrier_ev": 0.189, "insulator_gap_ev": 0.151, "density_g_cm3": 0.048, "optical_permittivity": 0.029}, "standard_deviation_between_stacks_ev": 0.514, "with_the_glass_edges_from": {"r2scan": {"electron_barrier_ev": null, "hole_barrier_ev": null}, "hse06": {"electron_barrier_ev": null, "hole_barrier_ev": null}, "dielectric_dependent_pbe0_at_rest": {"electron_barrier_ev": null, "hole_barrier_ev": null}}, "partly_crystallised_but_counted_with_the_rest": {"stacks": "0 of 10", "cells_of_the_glass": "0 of 6"}, "definitions": "The barrier for holes is the channel's valence edge less the insulator's, and that for electrons is the insulator's conduction edge less the channel's. By our own rule, the glass's valence edge passes over one filled level for every 20 anions, which in oxides usually puts it 0.2 to 0.7 eV under the highest, and with nitrogen can put it further. Its conduction edge passes over up to as many empty levels that are spread over fewer than ten atoms.", "notes_on_the_results": {"why_null": "Most of this design's stacks have no gap, so charge can cross their interfaces and pin the line-up. The mean barriers are left null, as are those of each stack with no gap."}, "run_times": ["r²SCAN and HSE06 on the channel's crystal in our DFT code (8 atoms): 9 s on 16 vCPUs (AMD EPYC).", "melt, quench and vibrations of the glass with PET-MAD, 6 runs (105 atoms): 1,469 to 3,062 s each on 4 vCPUs (AMD EPYC, Intel Xeon).", "r²SCAN relaxation of the glass in our DFT code, 6 runs (105 atoms): 200 to 850 s each on 16 vCPUs (AMD EPYC, Intel Xeon).", "levels of the glass in our DFT code, once with HSE06 and twice with dielectric-dependent PBE0, 6 runs (105 atoms): 244 to 574 s each on 16 vCPUs (AMD EPYC, Intel Xeon).", "melt and quench of the insulator on the channel with PET-MAD, 10 runs (234 atoms): 765 to 1,192 s each on 16 vCPUs (AMD EPYC).", "r²SCAN relaxation of the stack in our DFT code, 10 runs (234 atoms): 120 to 383 s each on 16 vCPUs (AMD EPYC, Intel Xeon)."]}